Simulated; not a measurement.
{"material": "amorphous SiO₂/largely crystalline HfO₂ with an oxide layer of 75% Sn and 25% Sc", "family": "dipole layers between amorphous silica and largely crystalline hafnia", "design": {"dopant": "Sc", "codopant": "Sn", "share": 75}, "added_cations_1e14_per_cm2": {"Sc": 1.81, "Sn": 5.44}, "method": "Learned potentials made this structure. NEP89 quenched the two films, and PET-MAD relaxed them, and then, with every mass set to 25 u, melted the middle of the stack at 5000 K, held it at 3200 K for 4.5 ps, cooled it to 1400 K in 9 ps and then to 100 K, and relaxed it. r²SCAN at 500 eV (PAW, Γ point, dipole correction) then relaxed it for up to 12 steps, towards 0.12 eV/Å. Atoms tagged 0 stayed where the potentials put them, and those tagged 2 moved as one body. The undoped stacks' and crystalline oxides' values were calculated beforehand in the DFT code, with the same PAW files. A threshold shift is the vacuum step of a blank, which is the same stack with a layer of HfO₂, less this stack's.", "check_against_measurements": "This method missed its check: for six elements, differences between mean shifts were 0.32 V off, where 0.25 was allowed and predicting no change gives 0.44. That supports a large change's direction, and not its size. The other quantities are unchecked. Measured with Sc alone, in other stacks: −0.05 V for a whole film of its oxide, with fixed charge taken out (Adachi et al., ECS Transactions 11(4), 157, 2007). No measured shift was compared for Sn.", "limits": "There is no silicon channel, gate metal or fixed charge, and the layer was put at the interface by hand. The potentials have no explicit long-range electrostatics. PET-MAD's energies favour large dipoles more than r²SCAN's do, so it probably exaggerates differences between layers. The slab's free faces can set its gap. The melt's height is fixed by an assumed volume for each oxide, which the added thickness mostly repeats.", "note": "This is one small glass. Its step scatters from glass to glass by 0.6 to 1.2 V, depending on the layer, so only the mean of many is a prediction. A state's shares are as the DFT code divides it among the atoms, and another division would give other shares.", "zero_of_the_shifts": "The blank only adds HfO₂ to HfO₂, which should shift nothing, yet its vacuum step lies 0.26 ± 0.05 V from that of the stack with no layer, for an unknown cause. So the zero of these shifts is unsure by about that much, and those from the blank were mostly more negative than the measured ones. This layer's mean shift is negative from the blank and positive from the stack with no layer, so the calculation doesn't show which way it moves a threshold.", "threshold_shift_of_all_cells_V": {"mean": -0.063, "standard_error": 0.071, "cells": 120, "mean_from_the_stack_with_no_layer": 0.221}, "r2SCAN": {"vacuum_step_hafnia_less_silica_eV": -2.175, "slab_gap_eV": 3.392, "highest_filled_state_shares": {"O": 0.96, "Si": 0.04, "Hf": 0.0, "Sn": 0.01, "Sc": 0.0}, "lowest_empty_state_shares": {"O": 0.58, "Si": 0.02, "Hf": 0.07, "Sn": 0.31, "Sc": 0.02}, "threshold_shift_V": 0.494, "largest_force_left_eV_per_angstrom": 0.139, "dopants": {"Sc": {"effective_coordination_number": 5.88, "oxygen_bond_angstrom": 2.131, "share_of_its_oxygens_on_Si": 0.23, "share_of_its_oxygens_on_Hf": 0.77}, "Sn": {"effective_coordination_number": 5.07, "oxygen_bond_angstrom": 2.029, "share_of_its_oxygens_on_Si": 0.43, "share_of_its_oxygens_on_Hf": 0.43}}, "Si_O_Si_bridges": 42, "oxygens_on_one_Si": 12, "O_O_bonds": 0}, "structure_from_the_learned_potentials": {"cell_angstrom": [10.5, 10.5, 29.0], "elements": "O O Si O O Si O Si Si O O O Si O O O O O O O O O O Si O O O O O Si Si O Si Si O O O O Si O O O O Si Si O Si Si Si O O Si Si O Si O O O Si O O O Si O Si O O Si O O O Si O O Hf O O O Hf O Hf O O O O O O Hf O O Hf O O O O O Hf O Hf O Hf O Hf O Hf Hf O Hf Hf Hf O Hf O O Hf O O Hf O Hf O Hf O O O O O O O O Hf Hf O Hf O O O O Hf O Hf O O O O O O O Sn Sn Sn O O Sc Sc O O Sn Sn O Sn O O O O O O", "tags": "10111001000001111011110001100110010111100010001010000010110100100001101012122121121112211211112112221122221222212121212211221221111211122221121211111111111111111111111", "positions_angstrom": [[6.71, 6.611, 10.725], [4.267, 9.809, 8.671], [0.856, 0.44, 11.376], [2.819, 4.036, 20.053], [10.481, 1.81, 11.4], [1.011, 0.326, 6.624], [6.202, 9.382, 6.751], [9.078, 9.578, 12.202], [4.406, 6.244, 7.093], [1.91, 1.123, 5.523], [3.037, 5.492, 7.484], [6.726, 3.792, 5.063], [10.164, 8.204, 6.511], [9.498, 3.132, 13.454], [8.749, 0.5, 12.903], [2.338, 7.71, 12.683], [9.09, 4.389, 10.635], [7.624, 4.59, 7.481], [1.12, 6.472, 9.783], [8.181, 6.165, 12.95], [10.239, 9.758, 11.072], [2.084, 0.47, 10.324], [8.337, 10.475, 7.741], [10.288, 6.881, 9.053], [7.386, 8.302, 8.79], [2.032, 4.058, 9.287], [7.821, 8.822, 11.517], [5.408, 3.419, 7.345], [9.9, 5.67, 8.047], [2.644, 7.976, 14.261], [3.209, 3.455, 16.292], [10.489, 1.35, 7.33], [3.357, 1.663, 6.049], [1.904, 5.221, 10.438], [8.288, 2.269, 6.41], [1.143, 4.715, 11.763], [3.285, 5.996, 10.869], [4.765, 8.03, 11.805], [7.736, 7.721, 10.247], [9.252, 4.658, 5.559], [2.946, 2.609, 7.33], [0.332, 9.541, 5.898], [1.256, 0.146, 12.933], [2.288, 4.052, 7.659], [7.985, 3.82, 6.091], [8.599, 2.178, 9.045], [8.072, 3.225, 10.186], [4.647, 9.438, 7.13], [2.717, 9.882, 9.246], [0.233, 6.815, 5.876], [1.908, 10.267, 7.848], [6.268, 4.406, 8.334], [8.918, 1.454, 7.648], [4.84, 5.424, 5.727], [0.506, 9.99, 14.235], [10.433, 8.205, 8.125], [1.534, 8.975, 14.905], [6.6, 3.786, 9.759], [7.622, 9.087, 7.405], [9.237, 7.144, 10.226], [4.16, 0.255, 6.277], [5.475, 5.844, 8.301], [9.149, 1.971, 12.364], [4.175, 7.852, 6.883], [10.364, 5.351, 6.515], [8.543, 8.26, 6.352], [1.026, 4.237, 6.658], [3.292, 7.573, 11.348], [2.689, 8.527, 10.147], [4.233, 2.712, 5.133], [7.823, 2.348, 11.519], [5.255, 3.833, 5.748], [3.173, 2.857, 17.845], [6.765, 0.629, 23.876], [6.894, 2.33, 19.848], [6.768, 4.128, 23.886], [1.514, 0.627, 23.877], [7.952, 3.913, 19.307], [2.809, 9.369, 23.508], [5.251, 7.465, 16.502], [1.524, 5.727, 19.771], [9.535, 2.377, 22.117], [5.646, 0.565, 20.29], [9.905, 4.392, 16.248], [4.09, 4.817, 16.692], [9.206, 7.629, 23.929], [6.813, 5.875, 21.925], [7.381, 5.963, 19.832], [5.588, 3.967, 20.322], [6.81, 9.379, 21.919], [4.449, 0.341, 18.602], [0.327, 0.698, 20.221], [5.825, 7.596, 20.238], [8.383, 7.718, 20.078], [6.814, 2.385, 21.923], [0.994, 6.094, 17.906], [8.254, 4.321, 17.24], [1.562, 5.873, 21.925], [2.812, 2.373, 23.511], [6.766, 7.63, 23.878], [7.271, 9.37, 19.792], [0.014, 0.619, 15.251], [8.061, 9.375, 23.503], [4.282, 9.371, 22.117], [0.148, 0.627, 22.403], [8.062, 2.375, 23.507], [8.721, 6.008, 18.324], [8.062, 5.876, 23.51], [2.81, 5.871, 23.512], [0.147, 7.626, 22.404], [3.955, 7.623, 23.935], [4.337, 4.372, 18.807], [3.96, 4.121, 23.937], [9.768, 8.894, 13.584], [5.396, 7.623, 22.407], [8.205, 0.788, 19.82], [4.284, 5.873, 22.124], [9.631, 0.612, 18.36], [1.513, 7.623, 23.88], [0.151, 4.126, 22.407], [0.342, 4.109, 20.231], [1.655, 9.532, 19.788], [9.206, 0.623, 23.928], [9.533, 9.377, 22.111], [8.52, 9.412, 18.12], [3.954, 0.618, 23.93], [1.564, 2.383, 21.924], [10.42, 5.974, 14.075], [0.712, 7.634, 20.168], [4.105, 2.598, 15.286], [4.798, 7.566, 18.482], [5.401, 4.125, 22.411], [2.842, 0.816, 19.736], [1.589, 2.448, 19.658], [0.524, 9.544, 18.208], [4.286, 2.376, 22.124], [1.56, 9.374, 21.921], [9.21, 4.124, 23.931], [5.396, 0.623, 22.405], [8.741, 2.156, 17.195], [5.574, 9.238, 15.455], [1.517, 4.126, 23.885], [6.667, 0.422, 15.129], [9.534, 5.876, 22.121], [4.066, 8.766, 14.38], [0.668, 1.986, 17.924], [6.934, 8.12, 14.256], [9.98, 7.44, 16.197], [6.211, 6.934, 12.613], [5.791, 1.866, 16.061], [5.681, 5.607, 15.675], [2.552, 6.654, 15.205], [5.254, 5.67, 13.782], [0.008, 2.465, 16.017], [9.796, 7.753, 18.247], [3.453, 6.203, 19.126], [5.707, 2.093, 18.177], [8.76, 7.135, 14.649], [0.87, 5.824, 15.9], [7.64, 5.929, 15.891], [9.799, 4.911, 12.451], [5.89, 9.349, 18.316], [4.518, 0.209, 16.606], [6.575, 3.72, 16.136], [5.965, 5.732, 18.37], [1.743, 3.823, 15.752], [3.372, 8.989, 18.85]]}, "structure_after_r2SCAN": {"cell_angstrom": [10.5, 10.5, 29.0], "elements": "O O Si O O Si O Si Si O O O Si O O O O O O O O O O Si O O O O O Si Si O Si Si O O O O Si O O O O Si Si O Si Si Si O O Si Si O Si O O O Si O O O Si O Si O O Si O O O Si O O Hf O O O Hf O Hf O O O O O O Hf O O Hf O O O O O Hf O Hf O Hf O Hf O Hf Hf O Hf Hf Hf O Hf O O Hf O O Hf O Hf O Hf O O O O O O O O Hf Hf O Hf O O O O Hf O Hf O O O O O O O Sn Sn Sn O O Sc Sc O O Sn Sn O Sn O O O O O O", "tags": "10111001000001111011110001100110010111100010001010000010110100100001101012122121121112211211112112221122221222212121212211221221111211122221121211111111111111111111111", "positions_angstrom": [[6.711, 6.478, 10.602], [4.267, 9.809, 8.671], [0.82, 0.28, 11.411], [2.899, 3.558, 19.693], [10.425, 1.634, 11.325], [1.011, 0.326, 6.624], [6.202, 9.382, 6.751], [9.034, 9.411, 12.172], [4.406, 6.244, 7.093], [1.91, 1.123, 5.523], [3.037, 5.492, 7.484], [6.726, 3.792, 5.063], [10.164, 8.204, 6.511], [9.574, 2.889, 13.433], [8.679, 0.34, 12.838], [2.331, 7.665, 12.544], [9.095, 4.315, 10.56], [7.624, 4.59, 7.481], [1.074, 6.407, 9.839], [8.152, 5.916, 12.817], [10.236, 9.58, 11.086], [2.085, 0.302, 10.41], [8.337, 10.475, 7.741], [10.288, 6.881, 9.053], [7.386, 8.302, 8.79], [2.009, 4.004, 9.261], [7.758, 8.698, 11.498], [5.408, 3.419, 7.345], [9.9, 5.67, 8.047], [2.677, 7.786, 14.131], [3.166, 3.104, 15.922], [10.489, 1.35, 7.33], [3.357, 1.663, 6.049], [1.894, 5.138, 10.42], [8.288, 2.269, 6.41], [1.176, 4.534, 11.723], [3.292, 5.893, 10.807], [4.78, 7.919, 11.693], [7.711, 7.638, 10.2], [9.252, 4.658, 5.559], [2.946, 2.609, 7.33], [0.332, 9.541, 5.898], [1.077, 0.072, 13.031], [2.288, 4.052, 7.659], [7.985, 3.82, 6.091], [8.599, 2.178, 9.045], [8.032, 3.179, 10.172], [4.647, 9.438, 7.13], [2.714, 9.821, 9.225], [0.233, 6.815, 5.876], [1.908, 10.267, 7.848], [6.268, 4.406, 8.334], [8.918, 1.454, 7.648], [4.84, 5.424, 5.727], [0.42, 9.689, 14.255], [10.433, 8.205, 8.125], [1.554, 8.744, 14.826], [6.571, 3.745, 9.752], [7.622, 9.087, 7.405], [9.22, 7.104, 10.21], [4.16, 0.255, 6.277], [5.475, 5.844, 8.301], [9.118, 1.796, 12.305], [4.175, 7.852, 6.883], [10.364, 5.351, 6.515], [8.543, 8.26, 6.352], [1.026, 4.237, 6.658], [3.304, 7.479, 11.23], [2.706, 8.397, 10.006], [4.233, 2.712, 5.133], [7.808, 2.316, 11.527], [5.255, 3.833, 5.748], [3.095, 2.472, 17.445], [6.904, 0.21, 23.518], [7.006, 1.928, 19.49], [6.907, 3.709, 23.528], [1.653, 0.208, 23.519], [8.032, 3.508, 18.959], [2.948, 8.95, 23.15], [5.194, 7.02, 16.222], [1.643, 5.297, 19.448], [9.674, 1.957, 21.759], [5.789, 0.115, 19.904], [9.92, 4.146, 15.975], [4.074, 4.427, 16.372], [9.345, 7.209, 23.571], [6.952, 5.456, 21.566], [7.435, 5.565, 19.482], [5.697, 3.582, 19.989], [6.949, 8.959, 21.561], [4.487, -0.065, 18.301], [0.42, 0.285, 19.879], [5.927, 7.21, 19.855], [8.454, 7.358, 19.733], [6.953, 1.966, 21.564], [1.068, 5.743, 17.618], [8.229, 3.968, 16.902], [1.701, 5.454, 21.566], [2.951, 1.953, 23.152], [6.905, 7.21, 23.52], [7.356, 8.988, 19.335], [-0.2, 0.138, 15.406], [8.2, 8.956, 23.145], [4.421, 8.952, 21.759], [0.287, 0.207, 22.045], [8.201, 1.955, 23.149], [8.777, 5.614, 18.02], [8.201, 5.456, 23.152], [2.949, 5.451, 23.154], [0.286, 7.206, 22.046], [4.094, 7.203, 23.577], [4.415, 3.844, 18.455], [4.099, 3.702, 23.578], [9.704, 8.687, 13.533], [5.535, 7.204, 22.049], [8.286, 0.404, 19.186], [4.423, 5.454, 21.766], [9.676, 0.16, 17.626], [1.652, 7.203, 23.522], [0.29, 3.707, 22.049], [0.426, 3.704, 19.885], [1.689, 9.154, 19.438], [9.345, 0.204, 23.57], [9.672, 8.958, 21.753], [8.545, 8.919, 17.656], [4.093, 0.198, 23.572], [1.703, 1.963, 21.565], [10.445, 5.812, 13.867], [0.797, 7.224, 19.842], [4.066, 2.264, 14.898], [4.809, 7.105, 18.182], [5.54, 3.706, 22.053], [2.889, 0.433, 19.357], [1.568, 2.024, 19.258], [0.586, 9.134, 17.844], [4.425, 1.956, 21.765], [1.699, 8.954, 21.563], [9.348, 3.704, 23.572], [5.534, 0.204, 22.047], [8.712, 1.904, 16.694], [5.624, 8.911, 15.431], [1.656, 3.706, 23.527], [6.74, 0.074, 15.058], [9.673, 5.456, 21.762], [4.105, 8.53, 14.305], [0.607, 1.659, 17.536], [6.931, 7.869, 14.133], [10.013, 7.133, 15.98], [6.189, 6.755, 12.476], [5.722, 1.557, 15.743], [5.654, 5.227, 15.376], [2.577, 6.397, 14.962], [5.221, 5.398, 13.499], [-0.058, 2.268, 15.572], [9.868, 7.328, 18.02], [3.544, 5.732, 18.826], [5.65, 1.853, 17.901], [8.727, 6.861, 14.508], [0.912, 5.546, 15.633], [7.606, 5.602, 15.641], [9.818, 4.718, 12.343], [5.932, 8.935, 17.807], [4.445, -0.036, 16.33], [6.552, 3.373, 15.74], [6.032, 5.27, 18.007], [1.725, 3.532, 15.351], [3.456, 8.587, 18.576]]}, "run_times": ["melt and quench of 2 cells with the learned potential PET-MAD, 64 runs (167 atoms): 2,119 to 5,516 s each on 4 vCPUs (AMD EPYC, Intel Xeon).", "r²SCAN relaxation, 127 runs (167 atoms): 116 to 1,240 s each on 16 vCPUs (AMD EPYC, Intel Xeon).", "HSE06 single point, 4 runs (167 atoms): 439 to 842 s each on 16 vCPUs (AMD EPYC, Intel Xeon)."]}